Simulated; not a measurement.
{"formula": "TlRuO4Cl", "space_group": "C2/m", "property": "Mössbauer parameters", "of": {"nucleus": "99Ru"}, "method": {"name": "r²SCAN+rVV10", "program": "dft", "known_error": "In our tests its isomer shifts missed 11 measured ones by 0.06 mm/s on average, of a range of 1.9."}, "notes": ["The parameters are for atoms at rest. Velocities are for the γ ray of 89.4 keV. The coupling is eQVzz, for the excited level's tabulated quadrupole moment Q of +231 mb (Stone, IAEA, INDC(NDS)-0833, 2021).", "The isomer shift is against Ru metal, from the density at the nucleus by a straight line that is fitted to the measured shifts of 11 sites. Four of those are complex ions, which we calculated in salts of our own choice. We haven't compared this nucleus's calculated couplings with measured ones.", "Spin–orbit coupling is left out, which can move the gradients at and beside Tl. In our tests it moved some heavy elements' by next to nothing, and Bi's in Bi₂Se₃ by over half."], "caution": "The crystal's structure or ground state is in some doubt; see the notes after the results.", "values": {"sites": {"Ru": {"isomer_shift_mm_per_s": 0.68, "quadrupole_coupling_mm_per_s": -1.14, "Vzz_1e21_V_per_m2": -14.7, "asymmetry": 0.61, "Vzz_axis": "at 60° to its shortest bond (to O)"}}}, "structure": {"cell": {"a": 11.171, "b": 7.229, "c": 6.692, "beta": 102.27}, "sites": [["Tl", "4i", 0.1847, 0, 0.0425], ["Ru", "4i", 0.3633, 0, 0.7088], ["Cl", "4i", 0.0234, 0, 0.2666], ["O", "4i", 0.2985, 0, 0.4567], ["O", "4i", 0.4833, 0, 0.2112], ["O", "8j", 0.2056, 0.3282, 0.1616]], "relaxed_in": "r²SCAN+rVV10", "starting_structure": "a calculated one from the Alexandria database"}, "ground_state": {"method": "r²SCAN+rVV10", "program": "dft", "energy_above_hull_meV_per_atom": 141, "magnetic_order": "none"}, "notes_on_the_results": {"notes": ["By Löwdin's projections, Ru's d orbitals hold 5.92 electrons, and dxy + dx²−y² − (dxz + dyz)/2 − dz² is −0.16, with z along the axis of Vzz. These counts move charge from anions to cations, so they compare only between sites with like neighbours, and to about 0.03 electron. A positive imbalance makes Vzz more positive, but uneven p orbitals, which aren't counted, often outweigh it.", "The remaining notes are on the crystal's structure and ground state.", "At its size, the gap in r²SCAN+rVV10 is typically 20 to 40% too narrow, by our tests, and can be under half the real one."]}, "run_times": {"this_property": ["r²SCAN+rVV10 single point with electric field gradients (14 atoms, 160 k-points): 11 s on 16 vCPUs (Intel Xeon).", "r²SCAN+rVV10 single point (14 atoms, 160 k-points): 9 s on 16 vCPUs (Intel Xeon).", "Together these used 5.3 vCPU-minutes."]}}